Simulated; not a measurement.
{"title": "A matched pair for the selective deposition of TiN: TiBr₄, with BuSH as the inhibitor, on Ru(0001) and on SiO₂", "precursor": "TiBr₄ [titanium tetrabromide]", "inhibitor": "BuSH [butanethiol]", "co-reactant": "NH₃ [ammonia]", "series": ["Selective deposition: TiBr₄ [titanium tetrabromide], after BuSH [butanethiol], on two surfaces. The first is each member in turn, and the second is amorphous SiO₂ with 4.1 OH per nm²", "Selective deposition: each precursor, after BuSH [butanethiol], on two surfaces. The first is bare Ru(0001), and the second is amorphous SiO₂ with 4.1 OH per nm²"], "method": "Plane-wave PAW DFT, on periodic slabs. Learned potentials quenched any glass and proposed the poses and paths, and r²SCAN+rVV10 refined the lowest, so it gives the structures, bond lengths and charges. The other functionals' energies are single points on those structures, with hybrids only where the slab has a gap. A lower pose or path may exist, and only a few sorts of first reaction were searched. On a layer those were up to three sorts at what is left of the surface, and one attack on the inhibitor.", "known_errors": "Such calculations failed our test of whether they predict a measured selectivity. A kinetic rule, which we fixed beforehand, turned their energies into a call of growth on one surface, on the other, or with no selectivity. It was right for 22 of 50 published cases (44%), where always saying “no selectivity” is right for 25. Of the 25 selective cases it got 6 and had 3 backwards, and it called 9 of the other 25 selective. Where all the functionals agreed it was right for 19 of 38. On 24 further cases it got 11, as does that same guess. This tests the slabs, the energies and that rule together, and says nothing of any one energy's accuracy. The simpler comparisons of rates that are given here weren't tested themselves, and neither they nor the methods' agreement should be read as a forecast of whether or where a film grows. Each surface is one small, ideal patch, which is taken to stay as it is. A rate is that of the most reactive site that was found, however scarce, so a face with few such sites can seem as reactive as one with many. Steps, grain boundaries, dirt, later reactions, the precursor's decomposition in the gas and the growth of nuclei are left out, so a ratio of first steps' rates isn't a film's selectivity. This method's transition states missed our check against measurements: r²SCAN+rVV10 put 18 of 19, mostly of small molecules on silicon and metals, lower against the gas than experiments do, and was off by 0.38 eV on average (76% of their mean size, or 3.7 decades in a rate at 250 °C), and rev-vdW-DF2 by 0.30 eV (59%). A second check judged r²SCAN+rVV10's mean errors by pass marks that we fixed beforehand. Its measurements are mostly of small molecules, and its desorptions mostly of weakly bound ones, near 200 K. The 55 free-energy barriers to desorption from metals were 22% off, mostly too high, which passes, but is no better than guessing one value for all (rev-vdW-DF2 was 30% off, mostly too low, and misses). Without Au and Ag r²SCAN+rVV10's error is 32%, which would miss. The 31 on bare oxides and graphite were 18% off, which passes (rev-vdW-DF2 was 29% off, and misses). The 20 prefactors of desorption were 1.5 decades off, mostly too high, which only just passes, but is no better than guessing one value for all. The 16 free-energy barriers to a first reaction on metals were 26% off, mostly too low, which misses (rev-vdW-DF2 was 26% off, mostly too low, and misses). The 14 free-energy barriers to a layer's decomposition on metals were 51% off, mostly too high, which misses, and is no better than guessing one value for all (rev-vdW-DF2 was 50% off, and misses). The worst was four times too high, in a perfect layer that left its fragments no free site, and 3 more layers gave no value. The 10 chances that a precursor reacts at a collision were 4.2 decades off, too high in 8, which misses, and is no better than guessing one value for all (rev-vdW-DF2 was 4.0 decades off, too high in 8, and misses). About half of those references are our estimates from the dose that saturates a face, whereas the calculation is for its best site. The 12 chances that H₂ or CH₄ reacts at a collision with a metal were 1.6 decades off, too high in 12, which passes (rev-vdW-DF2 was 1.0 decades off, too high in 10, and passes). The 43 full layers' densities were 27% off, which misses. On metals the outcome was right for 42 of 43 molecules that react on heating, and 18 of 27 that leave whole, which misses. Another 5 of its slowest cases hadn't ended. No rate was checked for a precursor of Mo, Ru or Hf, on a native oxide, or for any precursor on a layer. The SiO₂ slab isn't in its lowest form. The values here count from the slab as it was prepared, unless they say otherwise.", "definitions": "Energies are electronic ones, in eV, with no zero-point term. A binding energy, a top and a reaction energy count from the surface and the molecule apart, and are negative where they lie lower. A reaction's top is its highest saddle, or what stands in for one, and its products may lie higher still. Its barrier is that top above the whole molecule's bound state, as it's given. No barrier was searched between that state and the gas or a path's start, so the desorption barrier is taken as the binding's size. A reaction's values are those of the site where its path was followed, and its product may lie lower at another. A table of the fastest reaction's rates takes each method's own fastest at each temperature. But on a layer each reaction's way in from the gas was followed too, and gives the top where it's the harder step. A layer's loss counts from the intact layer, with any co-reactant apart. It's that of one of the better-held molecules, so a weaker one may go sooner, and the last ones later. A method that has no value for it is given r²SCAN+rVV10's in the fates. Those and the uptakes are a freshly dosed layer's, before any co-reactant. A star marks what is bound to the surface, and ·H a molecule or ligand that has taken up a hydrogen.", "rates": {"about": "Rates are by transition-state theory, from each named method's energies on r²SCAN+rVV10's structures, with a value for each temperature. The spread is the range of the methods' logarithms. rev-vdW-DF2 and optB88-vdW are close kin, so their agreement shows little. Gases are ideal, with their translation, rigid rotation, symmetry number and spin. Calculated vibrations are r²SCAN+rVV10's harmonic ones, of the whole molecule and of the surface's light atoms that it engages. A small imaginary one counts as real, and any under 50 cm⁻¹ is raised to that. Estimated vibrations come from a rule of ours, which turns a gas's rigid motions into soft vibrations and is fitted to calculated ones, so their prefactors are only typical ones. On 919 calculated states, most of them outside that fit, it misses the free energy's thermal part by 12% on average (about 13-fold in a rate at 280 °C), and by far more with bulky ligands, so it's shifted to match a like calculated state where there is one. Every site is taken to cover 0.2 nm², to match the calculated one, to ignore its neighbours and to trap each molecule that strikes it while it's empty. Desorption follows from that by detailed balance. “At once” marks a constant over kT/h, about 10¹³ s⁻¹, where this theory fails and no spread is given. A reaction's rate is how fast an unreacted site is converted for good, if that were its only reaction. A product can fall back until its by-product leaves, or until a further step uses it up, which is assumed to take a second. Only the time that a site spends unreacted is counted, so a rate can exceed that step's. A layer's group that leaves as a molecule counts as lost only once it's in the gas. An H atom that splits off an arriving molecule on a metal is assumed not to return. The rate includes the wait for a molecule, so it can't exceed the collisions, and methods that all reach that limit may still differ on the barrier. Tunnelling, other conformers and a weakly bound molecule's free gliding are left out, so the spread isn't the whole error. These are single steps on an ideal face, and not rates of growth.", "celsius": [250, 400, 550], "pressures_Pa": {"precursor": 10, "inhibitor": 100, "co-reactant": 100}}, "surfaces": {"Ru(0001)": {"is": "bare Ru(0001)", "work_function_eV": {"r²SCAN+rVV10": 5.15}}, "SiO₂": {"is": "amorphous SiO₂ with 4.1 OH per nm²", "note": "This is one patch of 1.5 nm² of one glass, whose sites differ from each other and from other patches'. It has strained small rings, and hollows about 5 Å deep.", "its_form_here": "These are the values of another form of the surface, 0.02 eV below the prepared one in r²SCAN+rVV10, to which it relaxed once a molecule was taken off.", "slab's_band_edges_from_the_vacuum_eV": {"r²SCAN+rVV10": {"highest_filled": -7.92, "lowest_empty": -1.74}, "HSE06-D3(BJ)": {"highest_filled": -8.86, "lowest_empty": -1.55}}}}, "precursor_on_the_clean_surfaces": {"Ru(0001)": {"cell": "1.01 nm², 64 atoms before the gas, 3×3 k-points and 510 eV", "doubts": ["Some of these results are doubtful; see the notes after them."], "whole_molecule": {"held_by": "4 bonds between its Ti and the face's Ru and 8 bonds between its Br and the face's Ru", "shortest_distances_Å": {"its Ti to the face's Ru": 2.38, "its Br to the face's Ru": 2.62}, "its_most_stretched_bond": "Ti–Br, by 23%", "bader_charge_of_the_bound_molecule_e": -0.46, "binding_energy_eV": {"r²SCAN+rVV10": -4.45, "rev-vdW-DF2": -3.8, "optB88-vdW": -3.64, "spread": "0.81 eV (18%)"}, "vibrations": "calculated", "desorption": {"log10_prefactor_per_second_at_400_C": 16.9, "log10_rate_constant_per_second": {"r²SCAN+rVV10": [-24.7, -15.4, -9.5], "rev-vdW-DF2": [-18.4, -10.5, -5.6], "optB88-vdW": [-16.9, -9.3, -4.6], "spread": [7.8, 6.1, 4.9]}}}, "fastest_reaction_by_r²SCAN+rVV10_at_400_C": {"equation": "TiBr₄ → TiBr₃* + Br*", "doubts": ["Some of these results are doubtful; see the notes after them."], "sort": "scission of its Ti–Br bond", "lengths_at_its_top_Å": {"Ti–Br, parting": 3.11}, "bader_charge_of_the_gas's_atoms_at_its_end_e": -0.44, "reaction_energy_eV": {"r²SCAN+rVV10": -4.65, "rev-vdW-DF2": -4.02, "optB88-vdW": -3.86, "spread": "0.79 eV (17%)"}, "vibrations": "calculated", "log10_prefactor_per_second_at_400_C": 12.6, "notes_on_the_results": {"doubts": ["By r²SCAN+rVV10 at 400 °C its product mostly falls back, so its rate rests on the assumed further step, and would be higher if that is quicker, as when its parts move apart on the metal or one of them desorbs.", "One of its bonds parts where no saddle was located, so its saddle is that of another stage."]}}, "notes_on_the_results": {"doubts": ["The bound molecule has a bond far longer than in the gas (Ti–Br, by 23%), so it's only loosely called whole."]}}}, "inhibitor_on_the_clean_surfaces": {"Ru(0001)": {"cell": "1.01 nm², 64 atoms before the gas, 3×3 k-points and 510 eV", "whole_molecule": {"held_by": "2 bonds between its S and the face's Ru", "shortest_distances_Å": {"its S to the face's Ru": 2.3}, "bader_charge_of_the_bound_molecule_e": -0.01, "binding_energy_eV": {"r²SCAN+rVV10": -2.08, "rev-vdW-DF2": -1.77, "optB88-vdW": -1.71, "spread": "0.37 eV (18%)"}, "vibrations": "calculated", "desorption": {"log10_prefactor_per_second_at_400_C": 18.0, "log10_rate_constant_per_second": {"r²SCAN+rVV10": [-1.2, 3.1, 5.8], "rev-vdW-DF2": [1.8, 5.5, 7.7], "optB88-vdW": [2.4, 5.9, 8.1], "spread": [3.6, 2.8, 2.3]}}}, "fastest_reaction_by_r²SCAN+rVV10_at_400_C": {"equation": "BuSH → SBu* + H*, by S–H scission", "sort": "scission of its S–H bond", "lengths_at_its_top_Å": {"S–H, parting": 1.4}, "bader_charge_of_the_gas's_atoms_at_its_end_e": -0.54, "vibrations": "calculated", "log10_prefactor_per_second_at_400_C": 12.3}, "other_reactions": [{"equation": "BuSH → C₄H₉S* + H*, by C–H scission", "doubts": ["Some of these results are doubtful; see the notes after them."], "notes_on_the_results": {"doubts": ["Its reaction energy is that of a lower form of the product, to which no way was calculated."]}}]}, "SiO₂": {"cell": "1.45 nm², 101 atoms before the gas, 1×1 k-points and 540 eV", "whole_molecule": {"shortest_distances_Å": {"its S to the face's H": 2.17}, "bader_charge_of_the_bound_molecule_e": 0.09, "binding_energy_eV": {"r²SCAN+rVV10": -0.94, "rev-vdW-DF2": -0.9, "optB88-vdW": -1.14, "HSE06-D3(BJ)": -1.03, "ωB97M-V": -0.94, "spread": "0.24 eV (26%)"}, "vibrations": "calculated", "desorption": {"log10_prefactor_per_second_at_400_C": 17.2, "log10_rate_constant_per_second": {"r²SCAN+rVV10": [9.5, 11.2, 12.3], "rev-vdW-DF2": [9.9, 11.6, 12.6], "optB88-vdW": [7.5, 9.7, 11.1], "HSE06-D3(BJ)": [8.6, 10.6, 11.8], "ωB97M-V": [9.5, 11.3, 12.3], "spread": [2.4, 1.9, 1.5]}}}, "fastest_reaction_by_r²SCAN+rVV10_at_400_C": {"equation": "OH* + BuSH → SBu* + H₂O", "sort": "condensation of its S–H with the face's O–H group", "lengths_at_its_top_Å": {"S–H, parting": 1.68, "Si–O, parting": 1.74, "H–O, forming": 1.16, "Si–S, forming": 2.47}, "desorption_barrier_of_the_by_product_eV": {"r²SCAN+rVV10": 0.2, "rev-vdW-DF2": 0.06, "optB88-vdW": 0.13, "HSE06-D3(BJ)": 0.06, "ωB97M-V": 0.17, "spread": "0.14 eV (70%)"}, "vibrations": "calculated", "log10_prefactor_per_second_at_400_C": 11.9}, "other_reactions": [{"equation": "BuSH → SBu* + H*, by S–H scission, opening one of the face's Si–O bonds", "notes_on_the_results": {"doubts": ["At 400 °C its product mostly falls back.", "A path with a saddle 0.12 eV lower was passed over, for its poorer product or its other stages."]}}]}}, "inhibitor_layers": {"Ru(0001)": {"form": "a layer of C₄H₉S from BuSH, held by S–Ru bonds (BuSH → C₄H₉S* + ½ H₂)", "molecules_in_the_cell": 9, "molecules_per_nm2": 5.7, "height_Å": 7.7, "bonds_to_the_face": {"S–Ru": {"for_each_molecule": 2.8, "mean_Å": 2.37}}, "share_of_the_face_hidden_from_above": 0.99, "widest_opening_from_above_Å": 0.2, "widest_opening_with_one_missing_Å": 2.3, "energy_of_adding_the_first_eV": {"r²SCAN+rVV10": -2.93, "rev-vdW-DF2": -2.64, "optB88-vdW": -2.6, "spread": "0.33 eV (11%)"}, "loss_by_heat": {"equation": "C₄H₉S* → C₄H₉* + S*", "doubts": ["Some of these results are doubtful; see the notes after them."], "reaction_energy_eV": {"r²SCAN+rVV10": 0.16, "rev-vdW-DF2": 0.11, "optB88-vdW": 0.09, "spread": "0.07 eV (44%)"}, "vibrations": "calculated and estimated", "log10_rate_of_crossing_its_top_per_molecule_per_second": {"r²SCAN+rVV10": [6.3, 7.8, 8.8], "rev-vdW-DF2": [6.8, 8.2, 9.1], "optB88-vdW": [6.5, 8.0, 8.9], "spread": [0.5, 0.4, 0.3]}, "notes_on_the_results": {"doubts": ["By r²SCAN+rVV10 at 400 °C its product mostly falls back, so its rate of crossing is an upper limit on its decomposing by this path.", "In C₄H₉S* → C₄H₉* + S* nothing was followed to the gas. Its products were reached by no joined path, and may still lie far above their lowest places. So the molecule may decompose nearly as fast as it crosses that top.", "Its reaction energy is that of a lower form of the product, to which no way was calculated.", "The layer is crowded, in that its weakest molecule gains 1.0 eV less than a lone one in r²SCAN+rVV10. Any one molecule's loss can relieve that, so a fast loss may only thin the layer.", "Some states of C₄H₉S* → C₄H₈ + SH* were found at another of the layer's molecules than its first path, so the atoms that are listed for those may be a bystander's."]}}, "loss_by_NH₃": {"equation": "C₄H₉S* + NH₃ → BuSH + NH₂*", "doubts": ["Some of these results are doubtful; see the notes after them."], "reaction_energy_with_the_by_product_in_the_gas_eV": {"r²SCAN+rVV10": 1.81, "rev-vdW-DF2": 1.71, "optB88-vdW": 1.83, "spread": "0.12 eV (7%)"}, "vibrations": "calculated", "log10_rate_per_molecule_per_second": {"r²SCAN+rVV10": [-9.7, -7.1, -5.4], "rev-vdW-DF2": [-10.3, -7.6, -5.8], "optB88-vdW": [-10.2, -7.5, -5.7], "spread": [0.6, 0.5, 0.4]}, "notes_on_the_results": {"doubts": ["A stretch of its way has no located saddle, and a higher one may lie there.", "This is of NH₃'s binding. The face has rearranged under the bound molecule, in that 1 of its Ru–S bonds parted. The binding includes that, and no barrier to it was searched for.", "The layer is crowded, in that its weakest molecule gains 1.0 eV less than a lone one in r²SCAN+rVV10. Any one molecule's loss can relieve that, so a fast loss may only thin the layer."]}}}, "SiO₂": {"form": "a layer of C₄H₉S from BuSH, held by S–Si bonds, in place of some of the face's OH (BuSH + OH* → C₄H₉S* + H₂O)", "molecules_in_the_cell": 5, "molecules_per_nm2": 3.4, "height_Å": 3.5, "bonds_to_the_face": {"S–Si": {"for_each_molecule": 1.0, "mean_Å": 2.11}}, "share_of_the_face_hidden_from_above": 0.94, "widest_opening_from_above_Å": 1.6, "widest_opening_with_one_missing_Å": 2.4, "face's_protons_left_in_the_cell": {"O–H": 1}, "energy_of_adding_the_first_eV": {"r²SCAN+rVV10": 0.24, "rev-vdW-DF2": 0.19, "optB88-vdW": 0.06, "HSE06-D3(BJ)": 0.06, "ωB97M-V": 0.2, "spread": "0.18 eV (75%)"}, "notes_on_the_results": {"doubts": ["By r²SCAN+rVV10 this form wouldn't be taken up in 100 s at 100 Pa and then stay for a second, between 100 and 300 °C, so the layer may not form.", "At 200 °C, with the inhibitor at 100 Pa and what it gives off at 0.1 Pa, this layer's free energy is about 1.7 eV a cell above that of the clean face, by r²SCAN+rVV10 and a lone molecule's thermal terms. So it would fill only with more of the inhibitor, or less of that gas."]}}}, "precursor_on_a_full_layer": {"Ru(0001)": {"note": "These take the layer as given, though r²SCAN+rVV10 doesn't show it to stay at 250 or 400 or 550 °C.", "not_searched": ["The products of scission of its Ti–Br bond didn't keep their bonds as DFT relaxed them."], "whole_molecule": {"held_by": "no bond or hydrogen bond, going by distances", "shortest_distances_Å": {"its Br to an inhibitor's H": 2.94}, "height_of_its_Ti_above_the_undisturbed_layer's_highest_heavy_atom_Å": 3.0, "bader_charge_of_the_bound_molecule_e": -0.37, "binding_energy_eV": {"r²SCAN+rVV10": -0.77, "rev-vdW-DF2": -0.65, "optB88-vdW": -0.85, "spread": "0.20 eV (26%)"}, "vibrations": "estimated", "desorption": {"log10_prefactor_per_second_at_400_C": 16.8, "log10_rate_constant_per_second": {"r²SCAN+rVV10": [10.7, 12.1, 12.9], "rev-vdW-DF2": [11.9, 13.0, "at once"], "optB88-vdW": [10.0, 11.5, 12.5], "spread": [1.9, 1.5, null]}}}}, "SiO₂": "It wasn't calculated, since this layer isn't shown to stay at any of these temperatures, by any of the methods."}, "precursor_on_a_layer_with_one_molecule_missing": {"Ru(0001)": {"note": "These take the layer as given, though r²SCAN+rVV10 doesn't show it to stay at 250 or 400 or 550 °C.", "doubts": ["Some of these results are doubtful; see the notes after them."], "not_searched": ["The products of scission of its Ti–Br bond didn't keep their bonds as DFT relaxed them."], "whole_molecule": {"held_by": "the charge that it has traded with the surface, with no bond or hydrogen bond, going by distances", "shortest_distances_Å": {"its Br to an inhibitor's H": 2.85}, "height_of_its_Ti_above_the_undisturbed_layer's_highest_heavy_atom_Å": 0.7, "bader_charge_of_the_bound_molecule_e": -0.51, "binding_energy_eV": {"rev-vdW-DF2": -0.83, "optB88-vdW": -1.11}, "vibrations": "estimated", "desorption": {"log10_prefactor_per_second_at_400_C": 16.8, "log10_rate_constant_per_second": {"r²SCAN+rVV10": [7.6, 9.7, 10.9], "rev-vdW-DF2": [10.1, 11.6, 12.6], "optB88-vdW": [7.5, 9.6, 10.9], "spread": [2.6, 2.0, 1.7]}}}, "notes_on_the_results": {"doubts": ["The whole precursor binds more strongly once it has entered between the inhibitors, which is listed as a reaction.", "The bound precursor is partly or wholly an ion, with no bond to the face or the layer. Such ions repel, so this binding holds only for about one to a cell, and doesn't show that they would fill the sites. No hybrid checked that transfer of charge, which semilocal functionals tend to overstate."]}}, "SiO₂": "It wasn't calculated, since this layer isn't shown to stay at any of these temperatures, by any of the methods."}, "comparison": {"about": "These are calculated steps on ideal slabs, and no forecast of whether or where a film grows, even where the methods agree. A rule that we built on such steps called 22 of 50 published cases of selective deposition rightly (44%), where always saying “no selectivity” gets 25. What follows comes from the same states as the rates above. The precursor's uptake is how often an empty site gains it for at least a second. Where the bound molecule stays that long, every collision is assumed to count, less any that a calculated saddle before that state turns back. Otherwise it's the collisions times the chance of its likeliest reaction that leaves its central atom there. It has a range where a product can fall back or carry that atom off, or where the whole molecule, if it ignored its neighbours, would fill most sites but leaves within a second, as the further step that uses that state up takes a second or no time. Where r²SCAN+rVV10 has a by-product leave within that second, its calculated exit is the further step, and gives no range. By our own criterion the inhibitor stays where a lone molecule takes the layer's form within 100 s at 100 Pa, and then can't return to the gas within a second. A form that loses an H to a metal, or an acidic one to a bare metallic nitride's N or a metal's adsorbed O (whose hop to the metal is assumed), stays instead unless it's over 0.2 eV uphill in free energy, with that H adsorbed or gone as H₂ at 0.1 Pa, and always where we lack the H's energy. The layer is then taken to be complete, unless heat removes one of its molecules, or takes one over the top of a scission on a metal (other than a β hydrogen's), within a second, which may only thin it, and the precursor then has no rate. Nor has it where a form that wouldn't last crosses such a top, or loses one of two fragments other than H, sooner than it returns to the gas. Otherwise, where no form stays the surface is taken to be clean, though a few molecules may still break there, and where only another form does, whose layer wasn't calculated, the precursor has no rate. A layer is full by our own cut-off on what a further molecule gains, and a missing molecule's site is as it was before the inhibitor came. Further bonds, cross-links and reactions of a molecule's leftover ligands are left out, and only a few sorts of loss were searched. A form that has given off a by-product is assumed not to return, though on a hydroxylated oxide it might, by taking a neighbouring OH's proton.", "the_inhibitor's_fate": {"Ru(0001)": {"r²SCAN+rVV10": ["thins or decomposes", "thins or decomposes", "thins or decomposes"], "rev-vdW-DF2": ["thins or decomposes", "thins or decomposes", "thins or decomposes"], "optB88-vdW": ["thins or decomposes", "thins or decomposes", "thins or decomposes"]}, "SiO₂": {"r²SCAN+rVV10": ["reacts too slowly to stay", "reacts too slowly to stay", "reacts too slowly to stay"], "rev-vdW-DF2": ["reacts too slowly to stay", "reacts too slowly to stay", "reacts too slowly to stay"], "optB88-vdW": ["reacts too slowly to stay", "reacts too slowly to stay", "reacts too slowly to stay"], "HSE06-D3(BJ)": ["reacts too slowly to stay", "reacts too slowly to stay", "reacts too slowly to stay"], "ωB97M-V": ["reacts too slowly to stay", "reacts too slowly to stay", "reacts too slowly to stay"]}}, "log10_of_the_precursor's_uptake_on_Ru(0001)_over_that_on_SiO₂": {"without the inhibitor": {"r²SCAN+rVV10": [2.7, 3.2, 3.4], "rev-vdW-DF2": [4.0, 4.2, 4.2], "optB88-vdW": [2.7, 3.1, 3.4], "spread": [1.3, 0.8]}}, "at_400_C": {"the inhibitor": "By r²SCAN+rVV10, on Ru(0001) the inhibitor thins or decomposes, and on SiO₂ it reacts too slowly to stay. On Ru(0001) heat breaks up a better-held molecule of the layer in very roughly 10^-8 s (C₄H₉S* → C₄H₉* + S*, +0.2 eV), though its fragments may rejoin. What that leaves can differ from the calculated gap.", "without the inhibitor": "By r²SCAN+rVV10, on Ru(0001) the precursor binds by 4.5 eV and stays, and is assumed to be taken up at every collision, which is an upper limit, as any barrier on its way in is left out. On Ru(0001) its bound state already has a bond far longer than in the gas, and so is partly reacted. On SiO₂ the precursor is taken up by reacting (O–H* + TiBr₄ → O–TiBr₃* + HBr), at about 10^1 s⁻¹. On SiO₂ part of that reaction's way has no calculated top, so the rate may be too high. On SiO₂ that reaction may have an easier way than the one that is given, so the rate may be too low. Its calculated uptake is at least tenfold faster on Ru(0001) by all 3 methods. It's over 1 s⁻¹ on both by r²SCAN+rVV10 and optB88-vdW."}}}